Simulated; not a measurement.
{"formula": "Li2HgGeF8", "space_group": "C2/m", "property": "refractive index and optical absorption", "method": {"name": "r²SCAN by independent particles, moved to HSE06's gap, without excitons, local fields, phonons or spin–orbit coupling", "program": "dft", "known_error": "In our tests on 54 crystals with direct gaps over 1.2 eV, it missed the refractive index measured below the gap by 3% on average, while Abbe numbers were about a quarter too high, and absorption near the edge was often only half the measured."}, "notes": ["If p, d or f levels of Hg form a band edge, spin–orbit coupling mixes them, which can brighten a weak or forbidden transition, though not one that parity forbids, and can shrink the spread between polarisations.", "The onsets rest on HSE06's gap, which is too narrow in such halides, and leave out excitons, which lower a real edge and so take back part of that error. In our tests on five, that gap lay from 1.5 eV under the measured edge of absorption to 0.3 above it.", "The remaining notes are on the crystal's structure and ground state.", "The gap of a halide in r²SCAN is typically 25 to 35% too narrow, by our tests."], "caution": "Some of these results are doubtful; see the notes after them.", "structure": {"cell": {"a": 6.584, "b": 6.354, "c": 6.864, "beta": 94.48}, "sites": [["Li", "4i", 0.4773, 0, 0.7525], ["Hg", "2a", 0, 0, 0], ["Ge", "2c", 0, 0, 0.5], ["F", "4i", 0.2706, 0, 0.5117], ["F", "4i", 0.3135, 0, -0.0017], ["F", "8j", 0.0082, 0.2004, 0.6898]], "relaxed_in": "r²SCAN", "starting_structure": "a calculated one from the Alexandria database"}, "values": {"refractive_index_at_long_wavelengths": 1.51, "electronic_permittivity": 2.27, "refractive_index_at_589_nm": 1.52, "refractive_index_at_589_nm_by_polarisation": {"along b": 1.48, "nearly perpendicular to the ab plane": 1.51, "at 4° from a": 1.57}, "birefringence_at_long_wavelengths": 0.081, "birefringence_at_589_nm": 0.088, "abbe_number": 65, "onset_of_direct_absorption_at_1_per_μm_eV": 5.75, "onset_above_band_gap_eV": 0.81, "onset_of_direct_absorption_at_10_per_μm_eV": 7.05, "direct_absorption_at_589_nm_per_μm": 0, "efficiency_of_an_ideal_solar_cell_0.5_μm_thick_by_direct_absorption_percent": 0.0}, "ground_state": {"method": "r²SCAN", "program": "dft", "energy_above_hull_meV_per_atom": 49, "magnetic_order": "none"}, "notes_on_the_results": {"notes": ["Every transition is moved up by 1.41 eV, which makes the least direct gap 5.74 eV, as in HSE06. The band gap in HSE06 is 4.93 eV, and without phonons nothing is absorbed between the two.", "The transition across r²SCAN's least direct gap, at Γ, is forbidden or nearly so: its Kane energy 2|p|²/m is under 0.01 eV. The first transition at that point whose mean Kane energy is 1 eV or more lies 1.07 eV higher.", "Some polarisation reaches 1 per μm at 5.74 eV, and at 6.53 eV all of them do, a spread of 0.79 eV. The first polarisation lies at 32° from a and the last along b, 90° apart.", "Up to 13 eV, the mean ε₂, smoothed by 0.1 eV, has peaks of 1.4 at 8.5 eV, 1.0 at 10.1 eV and 1.4 at 11.9 eV.", "Spin–orbit coupling, which is left out, narrows the least direct gap by 0.18 eV, and may move the onsets by as much."]}, "run_times": {"this_property": ["HSE06 single point with band energies (12 atoms, 32 k-points, bands at 1 k-point): 19 s on 16 vCPUs (Intel Xeon).", "r²SCAN single point with independent-particle optics (12 atoms, 108 k-points, 81 bands, k·p interpolation between the k-points): 41 s on 4 vCPUs (Intel Xeon).", "r²SCAN single point with independent-particle optics (12 atoms, 108 k-points, 1 k-point for the optics, 21 empty bands): 18 s on 4 vCPUs (Intel Xeon).", "Together these used 9.0 vCPU-minutes."]}}